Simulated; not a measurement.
{"formula": "CoPdF6", "space_group": "R-3", "property": "Bader charges", "method": {"name": "r²SCAN+U (U = 2.3 eV on Co), with Bader's analysis of the density", "program": "our DFT code", "known_error": "In our tests on over 100 crystals, our DFT code's and VASP's mean charges of an element differed by 0.01 e in the median, and by about 0.3 e at most, in perchlorates, where our DFT code's match a calculation with all the electrons."}, "notes": ["A Bader charge is not an oxidation state: in a salt it's usually smaller, and in an alloy it also counts how the atoms share the space.", "Our own script averages the atoms' charges, and gives any maximum of the density on a bond between two like atoms of a non-metal or metalloid to those atoms.", "The remaining notes are on the crystal's structure and ground state.", "In our tests on five chlorides and bromides, the gap in r²SCAN with a U was up to 1.5 eV too narrow. We have tested no fluoride, whose gap may be several eV too narrow.", "r²SCAN+U can choose the wrong magnetic order, or give one to a crystal that really has none."], "structure": {"cell": {"a": 4.966, "c": 13.575}, "sites": [["Co", "3a", 0, 0, 0], ["Pd", "3b", 0, 0, 0.5], ["F", "18f", 0.0077, 0.3573, 0.2486]], "relaxed_in": "r²SCAN+U (U = 2.3 eV on Co)", "starting_structure": "a calculated one from the Alexandria database"}, "values": {"mean_charges_e": {"Co": 1.67, "Pd": 1.89, "F": -0.59}, "mean_basin_volumes_Å3": {"Co": 8.6, "Pd": 10.5, "F": 12.9}}, "ground_state": {"method": "r²SCAN+U", "program": "our DFT code", "energy_above_hull_meV_per_atom": 0, "magnetic_order": "ferromagnetic"}, "run_times": {"this_property": ["Our DFT code, r²SCAN+U single point with Bader charges (8 atoms, 8×8×8 k-mesh, spin-polarised): 40 s on 4 vCPUs (AMD EPYC)."]}}